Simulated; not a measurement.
{"formula": "CrNi14Rh", "space_group": "Amm2", "property": "magnetic ground state among collinear orders", "method": {"name": "r²SCAN", "program": "dft", "known_error": "On metals of V to Ni other than oxides and halides in our tests, it told rightly whether a magnet has a net moment or is an antiferromagnet in 82 of 96, made strong magnets' net moments 14% too large on average, and gave moments to 13 of 22 that have no magnetic order. Its competing phases and elements may have used any of our builds. Put on one zero, their energies agreed within 0.13 meV per atom in nine of ten, but about one magnetic run in fifty ended in another state."}, "notes": ["The moments are spins alone, and a site's is that within a sphere whose radius is about 0.4 of its atom's shortest bond.", "A label such as Ni1 counts that element's sites, in the structure's order.", "Moments that are too large can reverse the polarisation's sign, as they do in iron.", "r²SCAN puts the magnetic metals Cr, Fe and Co too low in energy beside many of their compounds, so one that has been made can seem unstable, most of all where that element is among its competing phases.", "In our tests r²SCAN made most magnetic metals' net moments too large, a few by over half. A weak moment can be several times too large, and even a large one may not be real."], "caution": "Some of these results are doubtful; see the notes after them.", "values": {"magnetic_order": "ferromagnetic", "kind_of_order_is_decided_in_this_method": false, "net_moment_μB_per_formula_unit": 13.03, "magnetisation_T": 0.87, "site_moments_μB": {"Cr": 2.52, "Ni1": 0.77, "Ni2": 0.8, "Ni3": 0.84, "Ni4": 0.89, "Ni5": 0.6, "Ni6": 0.83, "Ni7": 0.75, "Rh": 0.34}, "spin_polarisation_at_fermi_level_percent": -55, "list_of_orders": [{"order": "parallel spins", "energy_meV_per_magnetic_atom": 0}, {"order": "parallel spins on Cr with Ni1, Ni2, Ni3, Ni4, Ni5, Ni6, Ni7 and Rh opposed", "energy_meV_per_magnetic_atom": 0.9}, {"order": "spins opposed in half of the Cr–Ni4 pairs at 3.51 Å, half at 3.55 Å and none of the Ni4–Ni4 pairs at 4.03 Å", "energy_meV_per_magnetic_atom": 13.5}, {"order": "spins opposed in all of the Cr–Ni4 pairs at 3.51 Å, all at 3.55 Å and all of the Ni4–Ni4 pairs at 4.03 Å", "energy_meV_per_magnetic_atom": 27}]}, "structure": {"cell": {"a": 8.163, "b": 4.962, "c": 8.647}, "sites": [["Cr", "2a", 0, 0, 0], ["Ni", "2b", 0.5, 0, 0.1644], ["Ni", "2b", 0.5, 0, 0.6644], ["Ni", "4c", 0.2529, 0, 0.8306], ["Ni", "4c", 0.2529, 0, 0.3289], ["Ni", "4d", 0, 0.2506, 0.2477], ["Ni", "4e", 0.5, 0.2511, 0.9134], ["Ni", "8f", 0.2558, 0.248, 0.0811], ["Rh", "2a", 0, 0, 0.4973]], "relaxed_in": "r²SCAN", "starting_structure": "a calculated one from the Alexandria database"}, "ground_state": {"method": "r²SCAN", "program": "dft", "energy_above_hull_meV_per_atom": 54}, "notes_on_the_results": {"notes": ["By their coarse meshes of k-points, the list's energies can be several meV off.", "The polarisation is averaged over about 0.1 eV, and is negative since it favours the minority spin.", "The magnetic order is undecided, since the lowest states are too close to rank with confidence. One of them has a net moment of 6.9 μB per formula unit, and the values are for another.", "This is the lowest state found from 15 collinear starts. The list's distances and energies, per Cr or Ni atom, are from rougher runs with fewer k-points, on the structure relaxed from parallel spins. With the two compared states relaxed and with the full k-points, the best other state lies 13.5 meV per Cr or Ni atom higher. The list leaves out further states, from +25 up."]}}